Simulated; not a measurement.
{"formula": "Ti2W3Si4", "space_group": "P2_1/c", "property": "optical response and colour of a metal", "method": {"name": "r²SCAN", "program": "dft", "known_error": "In our tests on 21 metals, its reflectance near 633 nm missed the measured one by 4 percentage points in the median, but by 19 to 28 in copper, TiN and AuAl₂, and in an earlier test by 38 in VN."}, "notes": ["The spectrum is that of independent particles, without local fields or spin–orbit coupling. The free electrons' damping isn't calculated, but taken as 0.1 eV. The transitions between bands are smeared by 0.1 eV, and their lifetimes, which would smooth peaks and dips, are left out.", "A reflectance is a flat surface's at normal incidence, and the colour is that of its mirror reflection in daylight. They and ε are means over polarisations. The film is free-standing and has that mean ε, and the sunlight is AM1.5G. The sphere is far smaller than the wavelength, and a value for a range is a mean over photon energy.", "The lowest plasmon is taken as the first energy at which ε₁ rises through zero with an ε₂ under 2, or under 5 if that zero is sharp. The strongest peak of energy loss can lie far higher. Over 8 eV ε₁ often grazes zero, so the plasmon can be many eV wide, and another zero could have counted. Its energy hasn't been tested against measurement."], "values": {"unscreened_plasma_energy_of_free_electrons_eV": 3.32, "least_unscreened_plasma_energy_over_polarisations_eV": 3.15, "polarisation_of_plasmon_and_onset": "in the direction in which the crystal conducts best", "lowest_plasmon_eV": 21.13, "interband_onset_eV": null, "reflectance_percent": {"450 nm": 44, "550 nm": 47, "633 nm": 52, "650 nm": 53}, "permittivity_at_633_nm": {"ε1": -2.1, "ε2": 15}, "interband_ε2": {"0.5 eV": 114, "0.75 eV": 71, "1 eV": 43, "1.25 eV": 32, "1.5 eV": 21, "2 eV": 15, "3 eV": 13, "5 eV": 10}, "plasmonic_quality_−ε1/ε2_at_633_nm": 0.14, "colour_CIELAB": {"L*": 74, "a*": 3, "b*": 4, "C*": 5}, "sunlight_absorbed_by_an_opaque_piece_percent": 40, "daylight_through_a_10_nm_film_percent": 31, "width_of_hyperbolic_range_eV": 0.0, "absorption_of_a_small_sphere_in_water_um2_per_um3": {"400 to 700 nm": 17, "700 to 1350 nm": 5.3}, "mean_interband_ε2_from_800_to_2500_nm": 51}, "structure": {"cell": {"a": 6.553, "b": 6.652, "c": 6.422, "beta": 109.26}, "sites": [["Ti", "4e", 0.3117, 0.1648, 0.4401], ["W", "2a", 0, 0, 0], ["W", "4e", 0.2544, 0.6696, 0.2519], ["Si", "4e", -0.0126, 0.6322, 0.8677], ["Si", "4e", 0.4198, 0.5353, 0.6457]], "relaxed_in": "r²SCAN", "starting_structure": "a guess, made by putting other elements into a known structure and scaling its cell"}, "ground_state": {"method": "r²SCAN", "program": "dft", "energy_above_hull_meV_per_atom": 75, "magnetic_order": "none"}, "notes_on_the_results": {"notes": ["The free electrons' plasma energy is 3.32 eV (3.5 at 6° from c, 3.3 nearly perpendicular to the bc plane and 3.2 along b). The plasmon is given for light polarised in the direction in which the crystal conducts best. That polarisation's ε₁ first rises through zero at 2.06 eV, but with an ε₂ of 14 that is too damped to count as a plasmon. The lowest zero that is sharp, or has little loss, is the plasmon at 21.13 eV.", "For light polarised in the direction in which the crystal conducts best, the ε₂ of the transitions between bands is already over 1 at 0.3 eV, the lowest energy that is looked at, so no onset is given. A clear window, in which it stays under 1 just above the plasmon, is looked for only where the plasmon lies under 5 eV.", "At 633 nm, depending on the polarisation, the reflectance runs from 49 to 54%, a contrast of 6 points by the unrounded values.", "The absorption of a small sphere of it in water has no strong, clear peak between 0.5 and 5 eV, but rises to 39 μm² per μm³ by 5 eV. The sphere's plasmon needs ε₁ near −3.5 and a small ε₂.", "From 6.66 eV to 7.76 eV, ε₁ is negative for one polarisation and positive for another, and that is the widest of several such stretches. But to count as hyperbolic it has to be larger in size than ε₂ in both, and no such range is 0.05 eV wide. Within that stretch it comes nearest at 7.15 eV, where ε is −1.7 + 11i along a and 1.6 + 10i perpendicular to the ab plane."]}, "run_times": {"this_property": ["r²SCAN single point with independent-particle optics (18 atoms, 240 k-points, 120-point k-mesh for the optics, 215 bands, k·p interpolation between the k-points): 61 s on 16 vCPUs (AMD EPYC)."]}}